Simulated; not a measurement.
{"formula": "LiPaIr", "space_group": "P4/nmm", "property": "electric field gradients and quadrupole couplings", "method": {"name": "r²SCAN", "program": "dft", "known_error": "These runs use's own PAW data, which differ from the ground state's."}, "notes": ["The gradients are for atoms at rest. Vzz is the tensor's principal value of largest size. A coupling is the size of eQVzz/h, for the isotope's tabulated quadrupole moment Q (Stone, IAEA, INDC(NDS)-0833, 2021).", "Spin–orbit coupling is left out, which can move the gradients at and beside Pa and Ir. In our tests it moved some heavy elements' by next to nothing, and Bi's in Bi₂Se₃ by over half.", "The remaining notes are on the crystal's structure and ground state.", "Few compounds of Pa have been made, so a missing competing phase is likelier than usual.", "DFT can miss strong correlation in the 5f bands of protactinium, so the real states at the Fermi level may be quite different."], "caution": "Some of these results are doubtful; see the notes after them.", "values": {"sites": {"Li": {"Vzz_1e21_V_per_m2": -0.06, "asymmetry": 0.0, "isotope": "7Li", "quadrupole_coupling_size_MHz": 0.062, "highest_NQR_line_MHz": 0.031}, "Pa": {"Vzz_1e21_V_per_m2": null}, "Ir": {"Vzz_1e21_V_per_m2": -52.9, "asymmetry": 0.0, "Vzz_axis": "along c (towards a neighbouring Pa)", "isotope": "191Ir", "quadrupole_coupling_size_MHz": 1044, "highest_NQR_line_MHz": 522}}}, "structure": {"origin_choice": 2, "cell": {"a": 3.853, "c": 7.804}, "sites": [["Li", "2a", 0.75, 0.25, 0], ["Pa", "2c", 0.25, 0.25, 0.327], ["Ir", "2c", 0.25, 0.25, 0.7126]], "relaxed_in": "r²SCAN", "starting_structure": "a guess, made by putting other elements into another crystal's structure, and relaxing or resizing it with learned potentials"}, "ground_state": {"method": "r²SCAN", "program": "dft", "energy_above_hull_meV_per_atom": 0, "magnetic_order": "none"}, "notes_on_the_results": {"notes": ["In 10²¹ V/m², Vzz comes out as −17.5 (asymmetry 0.00) at Pa. That isn't given as a value, since the f shell may be partly filled, and this calculation can't be relied on for which of its orbitals are filled.", "By Löwdin's projections in the DFT code, Ir's d orbitals hold 7.85 electrons, and dxy + dx²−y² − (dxz + dyz)/2 − dz² is −0.08, with z along the axis of Vzz. These counts move charge from anions to cations, so they compare only between sites with like neighbours, and to about 0.03 electron. A positive imbalance makes Vzz more positive, but uneven p orbitals, which aren't counted, often outweigh it.", "The gradient at Ir is less sure than the known error says.", "At Li, a coarser mesh of k-points may change the gradient by up to a quarter, or by 0.04 × 10²¹ V/m² where it is small."]}, "run_times": {"this_property": ["r²SCAN single point with electric field gradients (6 atoms, 3,388 k-points): 69 s on 4 vCPUs (Intel Xeon).", "r²SCAN single point with electric field gradients on a coarser k-mesh as a check (6 atoms, 1,568 k-points): 19 s on 4 vCPUs (Intel Xeon).", "r²SCAN single point (6 atoms, 810 k-points): 11 s on 4 vCPUs (AMD EPYC).", "Together these used 6.6 vCPU-minutes."]}}